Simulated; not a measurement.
{"material": "amorphous SiO₂/largely crystalline HfO₂ with an oxide layer of 75% Ta and 25% V", "family": "dipole layers between amorphous silica and largely crystalline hafnia", "design": {"dopant": "Ta", "codopant": "V", "share": 25}, "added_cations_1e14_per_cm2": {"Ta": 5.44, "V": 1.81}, "method": "Learned potentials made this structure. NEP89 quenched the two films, and PET-MAD relaxed them, and then, with every mass set to 25 u, melted the middle of the stack at 5000 K, held it at 3200 K for 4.5 ps, cooled it to 1400 K in 9 ps and then to 100 K, and relaxed it. r²SCAN at 500 eV (PAW, Γ point, dipole correction) then relaxed it for up to 12 steps, towards 0.12 eV/Å. Atoms tagged 0 stayed where the potentials put them, and those tagged 2 moved as one body. The undoped stacks' and crystalline oxides' values were calculated beforehand in the DFT code, with the same PAW files. A threshold shift is the vacuum step of a blank, which is the same stack with a layer of HfO₂, less this stack's.", "check_against_measurements": "This method missed its check: for six elements, differences between mean shifts were 0.32 V off, where 0.25 was allowed and predicting no change gives 0.44. That supports a large change's direction, and not its size. The other quantities are unchecked. No measured shift was compared for V.", "limits": "There is no silicon channel, gate metal or fixed charge, and the layer was put at the interface by hand. The potentials have no explicit long-range electrostatics. PET-MAD's energies favour large dipoles more than r²SCAN's do, so it probably exaggerates differences between layers. The slab's free faces can set its gap. The melt's height is fixed by an assumed volume for each oxide, which the added thickness mostly repeats.", "note": "This is one small glass. Its step scatters from glass to glass by 0.6 to 1.2 V, depending on the layer, so only the mean of many is a prediction. A state's shares are as the DFT code divides it among the atoms, and another division would give other shares.", "zero_of_the_shifts": "The blank only adds HfO₂ to HfO₂, which should shift nothing, yet its vacuum step lies 0.26 ± 0.05 V from that of the stack with no layer, for an unknown cause. So the zero of these shifts is unsure by about that much, and those from the blank were mostly more negative than the measured ones. This layer's mean shift is negative from the blank and positive from the stack with no layer, so the calculation doesn't show which way it moves a threshold.", "threshold_shift_of_all_cells_V": {"mean": -0.199, "standard_error": 0.051, "cells": 126, "mean_from_the_stack_with_no_layer": 0.058}, "r2SCAN": {"vacuum_step_hafnia_less_silica_eV": -1.006, "slab_gap_eV": 2.295, "highest_filled_state_shares": {"O": 0.95, "Si": 0.0, "Hf": 0.04, "Ta": 0.0, "V": 0.0}, "lowest_empty_state_shares": {"O": 0.25, "Si": 0.0, "Hf": 0.04, "Ta": 0.0, "V": 0.71}, "threshold_shift_V": -0.01, "largest_force_left_eV_per_angstrom": 0.045, "dopants": {"Ta": {"effective_coordination_number": 4.74, "oxygen_bond_angstrom": 1.911, "share_of_its_oxygens_on_Si": 0.27, "share_of_its_oxygens_on_Hf": 0.42}, "V": {"effective_coordination_number": 4.11, "oxygen_bond_angstrom": 1.755, "share_of_its_oxygens_on_Si": 0.0, "share_of_its_oxygens_on_Hf": 0.56}}, "Si_O_Si_bridges": 44, "oxygens_on_one_Si": 8, "O_O_bonds": 0}, "structure_from_the_learned_potentials": {"cell_angstrom": [10.5, 10.5, 30.0], "elements": "O Si O O O Si Si Si Si O O Si O O O O Si O O O O O O Si O Si O O O O O Si O O O O Si O O Si O O Si O Si Si O O O Si Si Si Si O Si Si O Si O O O Si Si O O O O O O O O O O Hf O O O Hf Hf Hf O O O Hf O O O O Hf Hf Hf Hf O Hf Hf O O O O O Hf Hf O O O Hf Hf Hf O O O O O O O Hf O O O O O O O Hf O O Hf Hf Hf O O Hf O O O O Hf O O O O O O Hf O Ta Ta O O V O O O O O O Ta O Ta O O O O O Ta Ta V O O O O O", "tags": "1001110111111100000110001101011101111010101110000101000111010000011100012222111221212111111121221122212122212222111211122112121221112211221122121111111111111111111111111111", "positions_angstrom": [[4.968, 1.326, 11.922], [4.524, 10.298, 5.96], [1.972, 4.996, 6.506], [3.517, 10.476, 10.111], [9.813, 4.923, 15.075], [4.119, 5.182, 12.24], [3.104, 3.962, 7.076], [10.416, 8.005, 12.199], [6.378, 1.541, 12.739], [0.675, 8.088, 10.757], [5.511, 4.99, 13.076], [0.905, 1.078, 13.008], [5.516, 7.727, 14.103], [7.331, 4.944, 10.971], [4.598, 0.019, 7.598], [3.506, 0.895, 5.296], [0.924, 6.164, 6.971], [7.426, 4.479, 6.353], [9.435, 8.549, 8.67], [10.215, 6.475, 12.75], [7.485, 0.46, 12.253], [1.912, 10.171, 6.901], [0.801, 6.593, 8.54], [9.848, 1.529, 6.304], [0.98, 2.671, 13.275], [4.984, 7.898, 12.597], [3.828, 8.836, 5.736], [10.172, 0.725, 12.025], [4.62, 3.964, 6.409], [2.85, 4.592, 13.0], [4.8, 6.453, 9.446], [10.344, 7.458, 9.495], [3.237, 8.404, 8.254], [7.087, 2.992, 12.572], [6.164, 7.629, 11.483], [8.656, 10.135, 15.75], [3.778, 0.213, 11.716], [7.57, 10.186, 7.553], [7.928, 5.489, 13.484], [2.565, 8.672, 6.78], [9.02, 8.864, 11.962], [9.697, 3.078, 6.711], [6.99, 4.599, 12.513], [5.53, 8.95, 9.382], [5.966, 7.486, 9.869], [2.15, 1.126, 6.179], [9.974, 0.565, 7.617], [9.91, 5.659, 6.587], [6.497, 2.114, 6.94], [4.703, 4.856, 9.334], [7.138, 0.727, 6.369], [8.833, 10.436, 11.538], [8.919, 4.444, 7.059], [8.658, 4.427, 8.677], [4.135, 9.626, 8.882], [8.132, 5.573, 9.722], [4.422, 4.368, 10.855], [9.323, 6.104, 14.043], [6.092, 4.233, 8.555], [0.63, 8.739, 13.441], [2.488, 2.455, 7.075], [8.942, 10.105, 8.435], [6.124, 3.7, 7.012], [1.508, 7.546, 6.297], [8.492, 1.073, 5.524], [7.25, 6.821, 9.139], [8.693, 0.161, 9.939], [9.433, 6.356, 10.24], [3.309, 4.565, 8.541], [6.03, 0.002, 5.424], [0.724, 1.404, 5.447], [3.857, 6.78, 12.19], [3.614, 2.648, 22.886], [5.365, 3.765, 23.167], [0.118, 5.175, 22.685], [5.358, 5.136, 24.636], [1.837, 6.383, 20.695], [6.963, 0.234, 20.645], [7.001, 5.31, 20.609], [7.117, 1.182, 24.276], [7.115, 10.426, 22.694], [6.94, 1.447, 18.843], [1.864, 10.386, 24.648], [5.316, 2.718, 19.236], [7.112, 7.899, 22.877], [5.35, 9.274, 21.033], [2.09, 9.142, 21.125], [9.257, 7.478, 14.939], [1.794, 8.011, 19.455], [3.592, 0.08, 20.587], [0.261, 4.96, 20.298], [2.077, 2.649, 19.255], [3.603, 5.176, 22.685], [8.621, 2.719, 19.121], [8.868, 3.764, 23.17], [8.861, 5.139, 24.637], [9.384, 4.734, 18.362], [5.315, 4.02, 21.025], [8.87, 10.386, 24.646], [5.365, 10.387, 24.65], [5.362, 9.017, 23.177], [3.626, 5.363, 20.554], [3.612, 10.424, 22.693], [3.564, 9.173, 19.073], [0.117, 2.649, 22.887], [3.608, 6.427, 24.27], [1.865, 3.766, 23.173], [10.42, 0.467, 20.512], [0.116, 10.427, 22.689], [0.111, 7.901, 22.88], [5.368, 2.329, 24.696], [1.857, 7.579, 24.7], [8.852, 4.315, 20.941], [7.702, 7.052, 19.797], [0.228, 9.322, 19.383], [3.616, 1.18, 24.276], [6.955, 4.026, 19.081], [10.23, 6.911, 19.659], [6.144, 0.171, 16.648], [1.868, 2.329, 24.704], [5.363, 7.577, 24.698], [9.227, 0.727, 18.48], [3.281, 0.478, 16.13], [7.11, 6.43, 24.266], [3.762, 2.689, 14.762], [7.108, 5.175, 22.681], [5.263, 8.061, 19.227], [8.863, 9.017, 23.173], [0.117, 1.178, 24.277], [3.594, 6.654, 18.878], [5.334, 6.542, 20.624], [5.764, 6.679, 15.788], [7.119, 2.65, 22.883], [8.858, 7.579, 24.697], [1.386, 1.048, 18.006], [1.988, 3.902, 21.003], [1.861, 9.017, 23.174], [3.61, 7.9, 22.886], [8.626, 1.457, 20.87], [1.827, 1.183, 20.724], [1.862, 5.137, 24.647], [8.866, 2.33, 24.703], [8.782, 9.299, 20.936], [0.111, 6.431, 24.27], [5.276, 2.729, 17.098], [2.196, 3.57, 14.466], [10.174, 9.221, 15.097], [1.855, 4.91, 15.742], [0.059, 2.693, 19.718], [9.042, 8.146, 19.484], [5.826, 7.775, 17.339], [2.36, 0.634, 12.399], [6.06, 1.384, 14.308], [8.772, 8.58, 17.842], [4.306, 9.351, 12.402], [4.173, 5.767, 16.306], [4.97, 1.449, 15.866], [5.331, 1.359, 20.862], [8.782, 4.491, 16.634], [6.832, 9.497, 19.017], [1.398, 4.565, 18.525], [1.388, 2.36, 15.9], [0.548, 0.459, 14.499], [3.73, 4.054, 18.937], [2.567, 5.648, 17.378], [7.826, 10.361, 17.533], [1.59, 0.743, 16.388], [8.461, 2.73, 16.91], [3.705, 1.463, 19.016], [7.232, 5.39, 16.266], [1.562, 7.152, 17.489], [0.862, 9.468, 16.454]]}, "structure_after_r2SCAN": {"cell_angstrom": [10.5, 10.5, 30.0], "elements": "O Si O O O Si Si Si Si O O Si O O O O Si O O O O O O Si O Si O O O O O Si O O O O Si O O Si O O Si O Si Si O O O Si Si Si Si O Si Si O Si O O O Si Si O O O O O O O O O O Hf O O O Hf Hf Hf O O O Hf O O O O Hf Hf Hf Hf O Hf Hf O O O O O Hf Hf O O O Hf Hf Hf O O O O O O O Hf O O O O O O O Hf O O Hf Hf Hf O O Hf O O O O Hf O O O O O O Hf O Ta Ta O O V O O O O O O Ta O Ta O O O O O Ta Ta V O O O O O", "tags": "1001110111111100000110001101011101111010101110000101000111010000011100012222111221212111111121221122212122212222111211122112121221112211221122121111111111111111111111111111", "positions_angstrom": [[5.012, 1.2, 11.972], [4.524, 10.298, 5.96], [1.972, 4.996, 6.506], [3.54, 10.439, 10.138], [10.049, 4.716, 14.959], [4.214, 5.045, 12.272], [3.104, 3.962, 7.076], [10.477, 7.878, 12.162], [6.459, 1.404, 12.715], [0.726, 8.042, 10.725], [5.624, 4.841, 13.084], [0.959, 0.916, 13.05], [5.66, 7.597, 14.098], [7.37, 4.899, 10.962], [4.598, 0.019, 7.598], [3.506, 0.895, 5.296], [0.924, 6.164, 6.971], [7.426, 4.479, 6.353], [9.435, 8.549, 8.67], [10.308, 6.326, 12.662], [7.514, 0.288, 12.22], [1.912, 10.171, 6.901], [0.801, 6.593, 8.54], [9.848, 1.529, 6.304], [1.034, 2.503, 13.338], [5.057, 7.785, 12.623], [3.828, 8.836, 5.736], [10.212, 0.596, 12.075], [4.62, 3.964, 6.409], [2.978, 4.375, 13.014], [4.78, 6.436, 9.456], [10.345, 7.458, 9.482], [3.237, 8.404, 8.254], [7.168, 2.842, 12.462], [6.198, 7.573, 11.461], [8.801, 9.916, 15.668], [3.823, 0.096, 11.75], [7.57, 10.186, 7.553], [8.063, 5.278, 13.468], [2.565, 8.672, 6.78], [9.08, 8.74, 11.949], [9.697, 3.078, 6.711], [7.085, 4.45, 12.481], [5.53, 8.929, 9.368], [5.958, 7.463, 9.855], [2.15, 1.126, 6.179], [9.974, 0.565, 7.617], [9.91, 5.659, 6.587], [6.497, 2.114, 6.94], [4.706, 4.839, 9.334], [7.138, 0.727, 6.369], [8.89, 10.315, 11.541], [8.919, 4.444, 7.059], [8.658, 4.427, 8.677], [4.135, 9.626, 8.882], [8.132, 5.567, 9.716], [4.492, 4.306, 10.844], [9.479, 5.896, 13.981], [6.092, 4.233, 8.555], [0.731, 8.574, 13.397], [2.488, 2.455, 7.075], [8.942, 10.105, 8.435], [6.124, 3.7, 7.012], [1.508, 7.546, 6.297], [8.492, 1.073, 5.524], [7.233, 6.79, 9.114], [8.753, 0.127, 9.954], [9.421, 6.37, 10.225], [3.309, 4.565, 8.541], [6.03, 0.002, 5.424], [0.724, 1.404, 5.447], [3.941, 6.639, 12.266], [3.872, 2.353, 22.799], [5.622, 3.47, 23.08], [0.375, 4.88, 22.599], [5.615, 4.841, 24.549], [2.092, 6.106, 20.63], [7.22, -0.048, 20.571], [7.273, 5.025, 20.529], [7.374, 0.887, 24.19], [7.372, 10.13, 22.608], [7.179, 1.16, 18.744], [2.12, 10.091, 24.562], [5.569, 2.444, 19.169], [7.369, 7.604, 22.791], [5.597, 8.987, 20.952], [2.341, 8.867, 21.039], [9.403, 7.245, 14.908], [2.034, 7.732, 19.386], [3.837, -0.196, 20.502], [0.504, 4.698, 20.213], [2.32, 2.379, 19.169], [3.86, 4.881, 22.599], [8.883, 2.446, 18.993], [9.125, 3.469, 23.083], [9.118, 4.843, 24.55], [9.648, 4.48, 18.309], [5.571, 3.734, 20.943], [9.127, 10.091, 24.56], [5.622, 10.092, 24.563], [5.619, 8.722, 23.09], [3.881, 5.078, 20.485], [3.869, 10.129, 22.606], [3.817, 8.905, 18.992], [0.374, 2.354, 22.801], [3.865, 6.132, 24.184], [2.122, 3.471, 23.087], [10.68, 0.196, 20.42], [0.373, 10.131, 22.602], [0.368, 7.605, 22.794], [5.626, 2.034, 24.61], [2.114, 7.284, 24.614], [9.112, 4.028, 20.865], [7.983, 6.752, 19.711], [0.456, 9.044, 19.308], [3.873, 0.884, 24.19], [7.213, 3.738, 19.008], [10.497, 6.647, 19.583], [6.304, -0.097, 16.601], [2.124, 2.033, 24.617], [5.62, 7.281, 24.612], [9.459, 0.46, 18.334], [3.46, 0.198, 16.074], [7.367, 6.134, 24.179], [3.907, 2.419, 14.723], [7.364, 4.88, 22.595], [5.504, 7.778, 19.165], [9.12, 8.722, 23.086], [0.374, 0.882, 24.19], [3.849, 6.389, 18.836], [5.608, 6.248, 20.54], [6.008, 6.445, 15.712], [7.376, 2.355, 22.796], [9.115, 7.284, 24.611], [1.62, 0.695, 18.014], [2.245, 3.616, 20.914], [2.118, 8.722, 23.087], [3.867, 7.604, 22.8], [8.882, 1.174, 20.757], [2.08, 0.915, 20.653], [2.118, 4.842, 24.561], [9.123, 2.034, 24.617], [9.024, 9.007, 20.852], [0.368, 6.136, 24.184], [5.494, 2.486, 17.032], [2.344, 3.325, 14.473], [10.324, 8.986, 15.085], [2.056, 4.687, 15.723], [0.31, 2.408, 19.606], [9.291, 7.884, 19.382], [6.076, 7.516, 17.269], [2.405, 0.495, 12.424], [6.267, 1.255, 14.302], [9.016, 8.315, 17.739], [4.336, 9.221, 12.421], [4.436, 5.509, 16.237], [5.146, 1.202, 15.829], [5.591, 1.074, 20.783], [9.055, 4.284, 16.563], [7.102, 9.194, 18.962], [1.658, 4.307, 18.46], [1.617, 2.118, 15.966], [0.672, 0.258, 14.533], [3.99, 3.794, 18.85], [2.842, 5.392, 17.333], [8.01, 10.104, 17.461], [1.782, 0.46, 16.381], [8.714, 2.521, 16.81], [3.954, 1.198, 18.946], [7.489, 5.174, 16.236], [1.841, 6.898, 17.424], [1.051, 9.192, 16.416]]}, "run_times": ["melt and quench of 2 cells with the learned potential PET-MAD, 64 runs (172 atoms): 2,149 to 5,078 s each on 4 vCPUs (AMD EPYC, Intel Xeon).", "r²SCAN relaxation, 128 runs (172 atoms): 144 to 738 s each on 16 vCPUs (AMD EPYC, Intel Xeon).", "HSE06 single point, 4 runs (172 atoms): 580 to 1,245 s each on 16 vCPUs (AMD EPYC, Intel Xeon)."]}